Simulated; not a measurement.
{"formula": "Sr2BeUS5", "space_group": "Cmc2_1", "property": "electric field gradients and quadrupole couplings", "method": {"name": "r²SCAN", "program": "dft", "known_error": "In our tests on 74 crystals, none a known magnet or with a U, 83 quadrupole couplings lay typically 10% from the measured ones, but small ones can be far off, and in four salts with nearly degenerate d orbitals Fe's Mössbauer splittings were mostly 1.6 to 3 times too large."}, "notes": ["The gradients are for atoms at rest. Vzz is the tensor's principal value of largest size. A coupling is the size of eQVzz/h, for the isotope's tabulated quadrupole moment Q (Stone, IAEA, INDC(NDS)-0833, 2021). A site's number counts its element's sites in the structure's order.", "Spin–orbit coupling is left out, which can move the gradients at and beside U. In our tests it moved some heavy elements' by next to nothing, and Bi's in Bi₂Se₃ by over half.", "The gradients are those of the magnetic state, whose order, uneven filling of the orbitals or slight distortion can give a site a gradient or an asymmetry that the structure's symmetry forbids. Where it makes a site's atoms differ, the largest is given. An NQR line leaves out the hyperfine field of that order, which would split it.", "The remaining notes are on the crystal's structure and ground state.", "A partly filled 5f shell has several states in r²SCAN, and a calculation can end in one that is up to 0.1 eV per atom above the lowest, with another gap and another ranking of the magnetic orders.", "The ground state's moments on uranium are the spins alone, without the orbital moments that spin–orbit coupling brings. The real moments on uranium, and their order, may be quite different, or they may vanish.", "r²SCAN puts the filled 5f levels of uranium too high and the empty ones too low, so the real gap may be much wider than r²SCAN's.", "The ground state's band edges weren't searched for again with spin–orbit coupling, so its gap with that may be too wide. The ground state's two gaps alone don't show whether spin–orbit coupling has inverted the bands.", "With spin–orbit coupling a gap in r²SCAN is usually too narrow, unless the bands are inverted, so it needn't be nearer the real one than the gap without.", "r²SCAN can choose the wrong magnetic order, or give one to a crystal that really has none."], "caution": "The crystal's structure or ground state is in some doubt; see the notes after the results.", "structure": {"cell": {"a": 3.984, "b": 17.091, "c": 12.429}, "sites": [["Sr", "4a", 0, 0.1123, 0], ["Sr", "4a", 0, 0.1174, 0.3501], ["Be", "4a", 0, 0.4405, 0.2734], ["U", "4a", 0, 0.194, 0.6608], ["S", "4a", 0, 0.0393, 0.6842], ["S", "4a", 0, 0.3001, 0.0126], ["S", "4a", 0, 0.3165, 0.3131], ["S", "4a", 0, 0.3479, 0.6737], ["S", "4a", 0, 0.4996, 0.4142]], "relaxed_in": "r²SCAN", "starting_structure": "a calculated one from the Alexandria database"}, "values": {"sites": {"Sr1": {"Vzz_1e21_V_per_m2": 4.95, "asymmetry": 0.54, "isotope": "87Sr", "quadrupole_coupling_size_MHz": 36.5, "highest_NQR_line_MHz": 5.94}, "Sr2": {"Vzz_1e21_V_per_m2": 3.7, "asymmetry": 0.58, "isotope": "87Sr", "quadrupole_coupling_size_MHz": 27.3, "highest_NQR_line_MHz": 4.42}, "Be": {"Vzz_1e21_V_per_m2": -0.42, "asymmetry": 0.23, "isotope": "9Be", "quadrupole_coupling_size_MHz": 0.543, "highest_NQR_line_MHz": 0.274}, "U": {"Vzz_1e21_V_per_m2": null}, "S1": {"Vzz_1e21_V_per_m2": 6.1, "asymmetry": 0.41, "Vzz_axis": "along a", "isotope": "33S", "quadrupole_coupling_size_MHz": 10.2, "highest_NQR_line_MHz": 5.26}, "S2": {"Vzz_1e21_V_per_m2": 0.92, "asymmetry": 0.6, "Vzz_axis": "at 60° to its shortest bond (to U)", "isotope": "33S", "quadrupole_coupling_size_MHz": 1.54, "highest_NQR_line_MHz": 0.816}, "S3": {"Vzz_1e21_V_per_m2": 3.36, "asymmetry": 0.21, "Vzz_axis": "towards a neighbouring Be", "isotope": "33S", "quadrupole_coupling_size_MHz": 5.64, "highest_NQR_line_MHz": 2.84}, "S4": {"Vzz_1e21_V_per_m2": 1.59, "asymmetry": 0.56, "Vzz_axis": "at 88° to its shortest bond (to U)", "isotope": "33S", "quadrupole_coupling_size_MHz": 2.67, "highest_NQR_line_MHz": 1.4}, "S5": {"Vzz_1e21_V_per_m2": 3.45, "asymmetry": 0.42, "Vzz_axis": "towards a neighbouring Be", "isotope": "33S", "quadrupole_coupling_size_MHz": 5.78, "highest_NQR_line_MHz": 2.98}}}, "ground_state": {"method": "r²SCAN", "program": "dft", "energy_above_hull_meV_per_atom": 57, "magnetic_order": "antiferromagnetic", "kind_of_order_is_decided_in_this_method": false}, "notes_on_the_results": {"notes": ["In 10²¹ V/m², Vzz comes out as +16.1 (asymmetry 0.34) at U. That isn't given as a value, since the f shell may be partly filled, and this calculation can't be relied on for which of its orbitals are filled.", "By Löwdin's projections, S1's p orbital along the axis of Vzz holds 1.40 electrons, and the two across it 1.56 each on average; S3's p orbital along the axis of Vzz holds 1.48 electrons, and the two across it 1.55 each on average; S5's p orbital along the axis of Vzz holds 1.50 electrons, and the two across it 1.62 each on average. These counts move charge from anions to cations, so they compare only between sites with like neighbours, and to about 0.03 electron. In our tests an imbalance of under 0.2 electron followed the gradient poorly.", "The remaining notes are on the crystal's structure and ground state.", "The magnetic order is undecided, since the lowest states are too close to rank with confidence."]}, "run_times": {"this_property": ["r²SCAN single point with electric field gradients (36 atoms, 60 k-points, spin-polarised): 7.2 min on 16 vCPUs (Intel Xeon).", "r²SCAN single point (36 atoms, 60 k-points, spin-polarised): 8.8 min on 16 vCPUs (Intel Xeon).", "Together these used 4.2 vCPU-hours."]}}